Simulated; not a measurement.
{"formula": "La3CuSnSe7", "space_group": "P6_3", "property": "Seebeck coefficient against doping and temperature", "of": {"carriers": "electrons"}, "method": {"name": "Boltzmann equation at a constant relaxation time, on HSE06's bands with spin–orbit coupling, as our own script fitted them to its levels and r²SCAN's", "program": "The DFT code and BoltzTraP2 26.3.1", "known_error": "In our only tests with gaps over 1 eV in r²SCAN, on three oxides and TiCoSb, whose gaps reach 2.2 eV, it fell short of all 14 measured coefficients, typically by a third."}, "notes": ["BoltzTraP2 interpolated the bands from 186 k-points that symmetry leaves distinct, and misses further points near the edges by about 2 meV.", "Each mass is that of one parabolic band with as many electrons and the same conductivity or Seebeck coefficient.", "The values without an axis are for grains of all orientations side by side.", "While one sign of carrier conducts, the coefficient depends on how the relaxation time changes with energy, and not on its length. The second set of values has scattering in proportion to the density of states, which in doped crystals missed measurements by more, nearly always falling short, and sometimes had the wrong sign.", "The highest power factor is sought among the dopings of 10¹⁷ to 10²¹ per cm³ that give the coefficient the carriers' own sign, and leave the Fermi level within 0.5 eV of the gap.", "Doping only moves the Fermi level in the static crystal's bands, which is crude at 10²¹ per cm³. Phonon drag and polarons are left out, and whether the crystal can be so doped or so heated isn't calculated.", "The remaining notes are on the crystal's structure and ground state.", "r²SCAN+rVV10 puts Cu's and Ag's filled d levels too high, so such a compound's gap is typically 0.6 to 1.1 eV too narrow, and can close."], "values": {"net_doping_per_cm3": [1e+18, 1e+19, 1e+20, 1e+21], "seebeck_coefficient_microvolt_per_K": {"300 K": [-523, -328, -155, -28], "600 K": [-624, -426, -235, -66], "900 K": [-673, -475, -279, -98]}, "seebeck_coefficient_with_scattering_by_density_of_states_microvolt_per_K": {"300 K": [-457, -262, -93, 5], "600 K": [-553, -356, -167, -21], "900 K": [-610, -412, -218, -53]}, "seebeck_coefficient_by_axis_microvolt_per_K": {"a": {"300 K": [-522, -326, -146, -13], "600 K": [-607, -409, -215, -41], "900 K": [-652, -454, -258, -77]}, "c": {"300 K": [-524, -329, -161, -36], "600 K": [-635, -438, -247, -77], "900 K": [-685, -487, -291, -107]}}, "conductivity_over_relaxation_time_1e18_per_ohm_m_s": {"300 K": [0.038, 0.38, 3.5, 23], "600 K": [0.031, 0.31, 2.9, 20], "900 K": [0.024, 0.24, 2.3, 17]}, "conductivity_over_relaxation_time_by_axis_1e18_per_ohm_m_s": {"a": {"300 K": [0.024, 0.24, 2.2, 11], "600 K": [0.018, 0.18, 1.7, 9.0], "900 K": [0.013, 0.13, 1.2, 7.4]}, "c": {"300 K": [0.065, 0.65, 6.0, 48], "600 K": [0.056, 0.56, 5.4, 41], "900 K": [0.047, 0.46, 4.5, 35]}}, "fermi_level_above_the_conduction_band_bottom_eV": {"300 K": [-0.09, -0.03, 0.05, 0.21], "600 K": [-0.25, -0.13, 0.0, 0.19], "900 K": [-0.43, -0.25, -0.07, 0.16]}, "conductivity_mass_in_electron_masses": {"300 K": [0.74, 0.75, 0.81, 1.2], "600 K": [0.91, 0.92, 0.96, 1.4], "900 K": [1.2, 1.2, 1.2, 1.7]}, "seebeck_mass_in_electron_masses": {"300 K": [1.3, 1.3, 1.4, 0.95], "600 K": [1.4, 1.4, 1.4, 1.1], "900 K": [1.3, 1.3, 1.3, 1.2]}, "highest_power_factor_over_relaxation_time_1e10_W_per_m_K2_s": {"300 K": 9.2, "600 K": 19, "900 K": 23}, "doping_at_that_power_factor_per_cm3": {"300 K": 3e+20, "600 K": 2e+20, "900 K": 3e+20}, "seebeck_coefficient_at_that_power_factor_microvolt_per_K": {"300 K": -106, "600 K": -167, "900 K": -182}, "gap_of_these_bands_eV": 2.05}, "structure": {"cell": {"a": 10.719, "c": 6.313}, "sites": [["La", "6c", 0.1372, 0.3561, 0], ["Cu", "2a", 0, 0, 0.4624], ["Sn", "2b", "1/3", "2/3", 0.5805], ["Se", "2b", "1/3", "2/3", 0.1865], ["Se", "6c", 0.0858, 0.5702, 0.7452], ["Se", "6c", 0.099, 0.2532, 0.475]], "relaxed_in": "r²SCAN+rVV10", "starting_structure": "a calculated one from the Materials Project"}, "ground_state": {"method": "r²SCAN+rVV10", "program": "dft", "energy_above_hull_meV_per_atom": 0, "magnetic_order": "none"}, "notes_on_the_results": {"notes": ["The bands are r²SCAN's, corrected by a fit to HSE06's own levels at 46 k-points. Near the edges the fit misses a point that is left out of it by about 10 meV, on average.", "The bands have a gap of 2.05 eV, against a gap of 1.52 eV in r²SCAN with spin–orbit coupling. HSE06 places f bands only roughly, so these results would be unreliable if the narrow f bands of La lay near a band edge, which this calculation doesn't tell.", "Within 0.3 eV of their bottom, the conduction bands have minima at a point near k = (0, 0, 0.35) (2 valleys) and at H (one valley, 0.24 eV higher). Here k is in the reciprocal axes of the conventional cell. Near the conduction band's bottom the fit misses one of HSE06's own levels by 66 meV, so a valley there may be only the fit's, and the electrons' masses and coefficients may be well off. Valleys with a barrier of under 15 meV between them count as one."]}, "run_times": {"this_property": ["r²SCAN single point, 2 runs (24 atoms): 25 s (36 k-points) and 38 s (96 k-points) on 4 vCPUs (Intel Xeon 6975P-C).", "r²SCAN single point with band energies, 2 runs (24 atoms, 36 k-points): 56 s (bands at 18 k-points) and 82 s (bands at 38 k-points) on 4 vCPUs (AMD EPYC 9R45).", "r²SCAN+SOC single point with band energies, 8 runs (24 atoms, 36 k-points): from 71 s (bands at 4 k-points) to 4.2 min (bands at 39 k-points) on 16 vCPUs, summing to 18 min.", "Gaussian-process model of a hybrid's correction to the bands, 4 runs: 1 to 6 s each on 4 vCPUs (Intel Xeon), summing to 12 s.", "HSE06+SOC single point with band energies, 7 runs (24 atoms, 12 k-points, bands at 6 k-points, light settings): 20 to 67 min each on 8 vCPUs, summing to 5.2 h.", "BoltzTraP2, band interpolation and Boltzmann transport (24 atoms, 34 bands, 186 irreducible k-points): 4 s on 4 vCPUs (Intel Xeon).", "BoltzTraP2, band interpolation and search for valleys (24 atoms, 34 bands, 186 irreducible k-points): 2 s on 4 vCPUs (Intel Xeon).", "Together these used 47 vCPU-hours."]}}